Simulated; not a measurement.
{"formula": "RuP4", "space_group": "C2/c", "property": "refractive index and optical absorption", "method": {"name": "r²SCAN by independent particles, moved to HSE06's gap, without excitons, local fields, phonons or spin–orbit coupling", "program": "dft", "known_error": "In our tests on 54 crystals with direct gaps over 1.2 eV, it missed the refractive index measured below the gap by 3% on average, while Abbe numbers were about a quarter too high, and absorption near the edge was often only half the measured."}, "notes": ["The onsets share the error of HSE06's gap. In our tests on 13 compounds of Ru, Rh or Os without moments, to which it gave under 2.3 eV, HSE06's gap was always wider than the measured one, by 0.35 eV on average.", "Coordinates of k are in the reciprocal axes of the conventional cell."], "caution": "The crystal's structure or ground state is in some doubt; see the notes after the results.", "values": {"refractive_index_at_long_wavelengths": 3.79, "electronic_permittivity": 14.3, "refractive_index_at_589_nm": 4.66, "refractive_index_at_589_nm_by_polarisation": {"along b": 4.46, "at 6° from a": 4.58, "nearly perpendicular to the ab plane": 4.94}, "birefringence_at_long_wavelengths": 0.18, "birefringence_at_589_nm": 0.487, "abbe_number": null, "onset_of_direct_absorption_at_1_per_μm_eV": 1.73, "onset_above_band_gap_eV": 0.26, "onset_of_direct_absorption_at_10_per_μm_eV": 2.01, "direct_absorption_at_589_nm_per_μm": 14, "efficiency_of_an_ideal_solar_cell_0.5_μm_thick_by_direct_absorption_percent": 23.1}, "structure": {"cell": {"a": 5.175, "b": 10.785, "c": 11.419, "beta": 89.77}, "sites": [["Ru", "4c", 0.25, 0.25, 0], ["Ru", "4e", 0, 0.0726, 0.25], ["P", "8f", 0.044, 0.0892, 0.454], ["P", "8f", 0.066, 0.401, 0.4743], ["P", "8f", 0.1948, 0.422, 0.2851], ["P", "8f", 0.1967, 0.2652, 0.7894]], "relaxed_in": "r²SCAN", "starting_structure": "a calculated one from the Open Quantum Materials Database"}, "ground_state": {"method": "r²SCAN", "program": "dft", "energy_above_hull_meV_per_atom": 21, "magnetic_order": "none"}, "notes_on_the_results": {"notes": ["Every transition is moved up by 0.50 eV, which makes the least direct gap 1.70 eV, as in HSE06. The band gap in HSE06 is 1.46 eV, and without phonons nothing is absorbed between the two.", "The transition across r²SCAN's least direct gap, at a point near k = (0.36, 0, −0.22), is weak: its Kane energy 2|p|²/m is 0.37 eV, as a mean over polarisations. The first transition at that point whose mean Kane energy is 1 eV or more lies 1.74 eV higher.", "Some polarisation reaches 1 per μm at 1.70 eV, and at 1.89 eV all of them do, a spread of 0.18 eV. The first polarisation lies along b and the last at 5° from a, 90° apart.", "Up to 9 eV, the mean ε₂, smoothed by 0.1 eV, has a peak of 22 at 4.7 eV.", "Light of 589 nm lies above the direct gap, so the index there is the real part of a complex one, which we haven't tested and which can change fast with the wavelength. The mean index doesn't rise from 656 nm to 486, where it is 4.60 and 4.35, so it has no Abbe number.", "Sunlight (AM1.5G) offers 30.3 mA/cm² above the band gap of 1.46 eV, of which a film 500 nm thick on a mirror, with no reflection at its front, absorbs 21.7 by direct transitions. With only the radiative loss of a perfect absorber with that gap, a film's efficiency would be 23.1%.", "The remaining notes are on the crystal's structure and ground state.", "The crystal lies 21 meV per atom above another structure of this formula, a measured one (COD 1534314) in space group P-1.", "At its size, the gap in r²SCAN is typically 20 to 40% too narrow, by our tests, and can be under half the real one."]}, "run_times": {"this_property": ["HSE06 single point with band energies (20 atoms, 75 k-points, bands at 8 k-points): 39 s on 16 vCPUs (AMD EPYC).", "r²SCAN single point with independent-particle optics (20 atoms, 75 k-points, 158 bands, k·p interpolation between the k-points): 45 s on 4 vCPUs (AMD EPYC).", "r²SCAN single point with independent-particle optics (20 atoms, 75 k-points, 1 k-point for the optics, 47 empty bands): 17 s on 4 vCPUs (AMD EPYC).", "Together these used 15 vCPU-minutes."]}}